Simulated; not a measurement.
{"formula": "Sc5Mg2Rh2Pd", "space_group": "P4/mbm", "property": "relaxed structure and formation energy", "method": {"name": "r²SCAN", "program": "dft", "known_error": "On alloys and other crystals with few anions or none in our tests, it missed measured formation enthalpies by 0.05 eV per atom and volumes by 1.5% on average. Its competing phases and elements may have used any of our builds. Put on one zero, their energies agreed within 0.13 meV per atom in nine of ten, but about one magnetic run in fifty ended in another state."}, "notes": ["A learned potential took the relaxation's first steps, and DFT finished it. No distortion of lower symmetry was looked for, except any that an order of spins or orbitals brings, so the crystal may be unstable against one.", "The hull is built from a list of measured and predicted phases of these elements, in the same method. Most of those were relaxed by a learned potential and then loosely by DFT, which in a few left the potential's cell as it was.", "In our tests the cohesive energies of 22 transition metals missed by 0.4 eV per atom on average, and a compound carries its elements' errors in proportion.", "The states at the Fermi level are averaged over about 0.1 eV.", "A label such as Sc1 counts that element's sites, in the structure's order.", "Our list of phases has no other structure of this formula, so none was compared."], "values": {"formation_energy_eV_per_atom": -0.588, "energy_above_hull_meV_per_atom": 57, "cohesive_energy_eV_per_atom": 4.44, "band_gap_eV": 0.0, "states_at_fermi_level_per_eV_per_atom": 0.85, "unenhanced_sommerfeld_coefficient_mJ_per_K2_per_mol_of_atoms": 2.01, "density_g_per_cm3": 4.74, "volume_Å3_per_atom": 20.52, "magnetic_order": "none", "dimensions_of_bonding": 3, "is_polar": false, "nearest_neighbours_Å": {"Sc–Rh": 2.61, "Sc–Pd": 2.86, "Mg–Rh": 2.98}, "neighbours": {"Sc1": "4 Rh at 2.67 Å, 4 Mg at 3.23 Å and 6 Sc (2 at 3.35 and 4 at 3.42 Å)", "Sc2": "2 Rh at 2.61 Å, 2 Pd at 2.86 Å, 5 Sc (2 at 3.28, 2 at 3.35 and 1 at 3.42 Å) and 4 Mg (2 at 3.30 and 2 at 3.47 Å)", "Mg": "3 Rh (1 at 2.98 and 2 at 3.46 Å), 10 Sc (2 at 3.23, 4 at 3.30 and 4 at 3.47 Å) and 2 Mg at 3.35 Å", "Rh": "6 Sc (4 at 2.61 and 2 at 2.67 Å), 3 Mg (1 at 2.98 and 2 at 3.46 Å) and 2 Rh at 3.35 Å", "Pd": "8 Sc at 2.86 Å [cube]"}, "shortest_distances_of_other_pairs_Å": {"Pd–Pd": 3.35}, "lowest_mixture_of_other_formulas": [{"formula": "Sc5Mg4Pd2", "space_group": "Pbam", "share_of_atoms": 0.55, "formation_energy_eV_per_atom": -0.387, "structure_is_by_analogy": true}, {"formula": "ScRh", "space_group": "Pm-3m", "share_of_atoms": 0.343, "formation_energy_eV_per_atom": -1.075, "structure_is_from": "the Materials Project"}, {"formula": "Sc11Rh4", "space_group": "Fm-3m", "share_of_atoms": 0.107, "formation_energy_eV_per_atom": -0.601, "structure_is_by_analogy": true}], "energy_above_that_mixture_meV_per_atom": 57}, "structure": {"cell": {"a": 11.071, "c": 3.348}, "sites": [["Sc", "2c", 0, 0.5, 0.5], ["Sc", "8j", 0.0678, 0.1983, 0.5], ["Mg", "4g", 0.1763, 0.6763, 0], ["Rh", "4g", 0.3669, 0.8669, 0], ["Pd", "2a", 0, 0, 0]], "relaxed_in": "r²SCAN", "before_relaxation": {"source": "a calculated one from the Alexandria database", "space_group": "P4/mbm", "cell": {"a": 11.082, "c": 3.379}, "sites": [["Sc", "2c", 0, 0.5, 0.5], ["Sc", "8j", 0.068, 0.1986, 0.5], ["Mg", "4g", 0.176, 0.676, 0], ["Rh", "4g", 0.3672, 0.8672, 0], ["Pd", "2a", 0, 0, 0]]}}, "notes_on_the_results": {"notes": ["The formation energy is relative to hcp Sc (ferromagnetic in r²SCAN, unlike the real metal; the moments lower that metal by about 40 meV per Sc atom), hcp Mg, fcc Rh and fcc Pd (ferromagnetic in r²SCAN, unlike the real metal; the moments lower that metal by about 10 meV per Pd atom).", "No lower state came from starting with parallel or opposed spins."]}, "run_times": {"relaxation_and_ground_state": ["The learned potential PET-MAD, first guess at the structure, which DFT may not use (20 atoms): 24 s on 4 vCPUs (Intel Xeon).", "r²SCAN single point, 2 runs (20 atoms): 26 s (20 k-points, spin-polarised) and 28 s (108 k-points, light settings) on 4 vCPUs (Intel Xeon).", "r²SCAN single point, 18 runs: from 8 s (20 atoms, 108 k-points, spin-polarised, light settings) to 39 s (40 atoms, 54 k-points, spin-polarised, light settings) on 16 vCPUs, summing to 4.9 min.", "r²SCAN relaxation, 2 runs (20 atoms): 11 s (108 k-points, 6 steps) and 16 s (256 k-points, 4 steps) on 16 vCPUs (AMD EPYC).", "r²SCAN single point with band energies (20 atoms, 108 k-points, bands at 84 k-points): 22 s on 16 vCPUs (AMD EPYC).", "Together these used 97 vCPU-minutes."]}}